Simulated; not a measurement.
{"formula": "MnSb3(PO4)4", "space_group": "Pm", "property": "magnetic ground state among collinear orders", "method": {"name": "r²SCAN+U (U = 1.7 eV on Mn)", "program": "dft", "known_error": "On oxides and halides with a U in our tests, it told rightly whether a magnet has a net moment or is an antiferromagnet in 158 of 184, missed measured ordered moments by 0.3 μB on average, and gave an order to 10 of 11 that really have none. Its competing phases and elements may have used any of our builds. Put on one zero, their energies agreed within 0.13 meV per atom in nine of ten, but about one magnetic run in fifty ended in another state."}, "notes": ["The moments are spins alone, and a site's is that within a sphere whose radius is about 0.4 of its atom's shortest bond.", "The values with spin–orbit coupling rest on a further run, with no atom moved and the spins started along c. All the others leave it out.", "The polarisation is averaged over about 0.1 eV.", "Moments that are too large can reverse the polarisation's sign, as they do in iron."], "caution": "Some of these results are doubtful; see the notes after them.", "structure": {"cell": {"a": 4.99, "b": 6.553, "c": 9.837, "beta": 96.66}, "sites": [["Mn", "1a", 0.2093, 0, -0.0147], ["Sb", "1a", 0.2293, 0, 0.4391], ["Sb", "1b", 0.7554, 0.5, 0.1106], ["Sb", "1b", 0.83, 0.5, 0.5962], ["P", "1a", 0.7671, 0, 0.1753], ["P", "1a", 0.8493, 0, 0.6865], ["P", "1b", 0.192, 0.5, 0.8948], ["P", "1b", 0.2351, 0.5, 0.3786], ["O", "1a", 0.1235, 0, 0.6253], ["O", "1a", 0.4584, 0, 0.1541], ["O", "1a", 0.8482, 0, 0.3325], ["O", "1a", 0.9189, 0, 0.8411], ["O", "1b", 0.1789, 0.5, 0.7369], ["O", "1b", 0.1381, 0.5, 0.2265], ["O", "1b", 0.5407, 0.5, 0.3957], ["O", "1b", 0.893, 0.5, 0.9278], ["O", "2c", 0.1117, 0.3208, 0.4561], ["O", "2c", 0.3354, 0.306, 0.9538], ["O", "2c", 0.8924, 0.1823, 0.1075], ["O", "2c", 0.6833, 0.1876, 0.6346]], "relaxed_in": "r²SCAN+U (U = 1.7 eV on Mn)", "starting_structure": "a calculated one from the Materials Project"}, "values": {"magnetic_order": "ferromagnetic", "kind_of_order_is_decided_in_this_method": false, "net_moment_μB_per_formula_unit": 4.31, "magnetisation_T": 0.16, "site_moments_μB": {"Mn": 3.62}, "with_spin_orbit": {"sizes_of_spin_moments_μB": {"Mn": 3.62}, "net_spin_moment_μB_per_formula_unit": 4.16}, "without_it_on_the_same_k_points": {"sizes_of_spin_moments_μB": {"Mn": 3.62}, "net_spin_moment_μB_per_formula_unit": 4.16}, "list_of_orders": [{"order": "parallel spins", "energy_meV_per_magnetic_atom": 0}, {"order": "spins opposed in none of the Mn–Mn pairs at 4.99 Å, none at 6.55 Å and all at 9.84 Å", "energy_meV_per_magnetic_atom": 0.7}, {"order": "spins opposed in all of the Mn–Mn pairs at 4.99 Å, none at 6.55 Å and none at 9.84 Å", "energy_meV_per_magnetic_atom": 3.7}, {"order": "spins opposed in all of the Mn–Mn pairs at 4.99 Å, none at 6.55 Å and all at 9.84 Å", "energy_meV_per_magnetic_atom": 3.8}]}, "ground_state": {"method": "r²SCAN+U", "program": "dft", "energy_above_hull_meV_per_atom": 86}, "notes_on_the_results": {"notes": ["By their coarse meshes of k-points, the list's energies can be several meV off.", "The crystal's relaxation moved far from the starting structure.", "The magnetic order is undecided, since the lowest states are too close to rank with confidence. One of them has opposed spins and no net moment, and the values are for another.", "This is the lowest state found from 13 collinear starts. The list's distances and energies, per Mn, are from rougher runs with fewer k-points, on the structure relaxed from parallel spins. With the full k-points, and relaxed only where that promised a gain, the best other state lies 0.1 meV per Mn higher. The list leaves out further states, from +20 up.", "The electrons with a U may settle in several states, and this is the lowest that a search found in this cell.", "The ground state's Fermi level lies about 0.3 eV below a gap of about 2.8 eV, with 1 hole between them for every 24 atoms. A functional without exact exchange, or a high symmetry, can spread out a carrier that the real crystal traps. The minority spin has a gap of 3.13 eV, with the Fermi level within 0.05 eV of its lower edge.", "The crystal comes out as a metal with its U, which suits insulators: a U favours moments, and an order of charges or orbitals that would open a gap can be missed."]}}